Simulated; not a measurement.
{"formula": "BaPd(SeO3)2", "space_group": "C2/c", "property": "lattice thermal conductivity", "of": {"temperature_K": 300}, "method": {"name": "the phonons' Boltzmann equation with three-phonon, four-phonon and isotope scattering, and wave-like tunnelling between branches, on forces from r²SCAN", "program": "The DFT code, phono3py 4.13 and FourPhonon 1.3, with our own scripts for the force constants", "known_error": "In our test of r²SCAN near 300 K on 44 crystals that are bonded in three dimensions, it lay typically 13% above single crystals' measured values and 50% above polycrystals', and one in ten was off by a factor of 2."}, "notes": ["The crystal is taken as perfectly ordered, and any mixing of its elements on one kind of site, as in a solid solution, would usually lower the conductivity, and greatly if their masses differ widely.", "The conductivity is a mean over directions, for the perfect lattice as it is at 0 K, whether or not that survives to this temperature.", "The force constants were fitted to the forces in 70 randomly displaced supercells, with Born charges found by perturbation theory with r²SCAN.", "The strongest bonds set the cubic forces' share, which says little of a loosely held atom.", "The carriers' medians are weighted by the heat that each mode carries, and that of the free path needn't be the product of the other two. These medians follow whichever modes still carry the heat, so more scattering can raise them.", "The carriers' speed along a direction is only its part that way, and the figures that name no direction are of the mean.", "Branches are counted from the lowest at each wavevector.", "The phonons' mesh has 378 wavevectors, and a listed mode's share of the heat is that of all its equivalent wavevectors together. The modes nearest Γ also stand for the longer waves that the mesh misses, so their shares, and those of the lowest frequencies, depend on the mesh. The four-phonon rates are sampled at random, so the lifetime and share of a mode that is scattered mostly that way can be far off.", "Tunnelling between branches is in the conductivity, and is left out of the shares of the heat and of the medians.", "The grains' walls are taken to scatter every phonon. The values by axis within one grain have the bulk crystal's tunnelling.", "An element's sites are numbered in the order in which the structure lists them.", "Wavevectors q are in the reciprocal axes of the conventional cell.", "The remaining notes are on the crystal's structure and ground state.", "In our tests on compounds of Rh, Ir, Pd, Pt or Au with oxygen or a halogen, the gap in r²SCAN was typically 30 to 50% narrower than HSE06's, which may itself be too wide."], "values": {"conductivity_W_per_m_K": 1.4, "conductivity_by_axis_W_per_m_K": {"a": 0.89, "b": 1.8, "c": 1.4}, "principal_conductivities_W_per_m_K": [0.69, 1.6, 1.8], "isotopically_pure_conductivity_W_per_m_K": 1.4, "conductivity_in_100_nm_grains_W_per_m_K": 1.2, "conductivity_by_axis_within_one_100_nm_grain_W_per_m_K": {"a": 0.74, "b": 1.7, "c": 1.2}, "frequency_below_which_heat_is_carried_in_100_nm_grains_cm-1": {"50%": 46, "90%": 283}, "percent_of_heat_by_the_lowest_three_branches_in_100_nm_grains": 43, "lattice_thermal_diffusivity_mm2_per_s": 0.74, "isochoric_heat_capacity_MJ_per_m3_K": 1.87, "heat_carriers": {"median_free_path_nm": 7.6, "median_speed_km_per_s": 1.8, "median_lifetime_ps": 4.1, "percent_of_heat_capacity_that_carries_half_the_heat": 1.7}, "heat_carriers_along_the_best_direction": {"median_speed_km_per_s": 1.6, "median_lifetime_ps": 2.3, "percent_of_heat_capacity_that_carries_half_the_heat": 2.3}, "heat_carriers_along_the_worst_direction": {"median_speed_km_per_s": 1.0, "median_lifetime_ps": 5.9, "percent_of_heat_capacity_that_carries_half_the_heat": 0.65}, "frequency_below_which_heat_is_carried_cm-1": {"50%": 40, "90%": 264}, "percent_of_heat_by_frequency_cm-1": {"0 to 50": 59, "50 to 100": 18, "100 to 150": 5, "150 to 200": 4, "200 to 250": 2, "250 to 300": 5, "300 to 350": 1, "350 to 400": 1, "400 to 450": 0, "450 to 500": 1, "over 500": 5}, "percent_of_heat_by_branch": {"1": 18, "2": 19, "3": 13, "4": 10, "5": 5, "6": 4, "7 to 60": 32}, "modes_that_carry_the_most_heat": [{"branch": 3, "at": "q = (1/7, 0, 0)", "equivalent_wavevectors": 2, "frequency_cm-1": 18, "speed_km_per_s": 3.4, "lifetime_ps": 30, "percent_of_heat": 2.9}, {"branch": 2, "at": "q = (0, 0, 1/3)", "equivalent_wavevectors": 2, "frequency_cm-1": 19, "speed_km_per_s": 2.7, "lifetime_ps": 24, "percent_of_heat": 2.1}, {"branch": 2, "at": "q = (0, 1/9, 0)", "equivalent_wavevectors": 2, "frequency_cm-1": 21, "speed_km_per_s": 2.8, "lifetime_ps": 21, "percent_of_heat": 1.9}, {"branch": 2, "at": "q = (1/7, 0, 0)", "equivalent_wavevectors": 2, "frequency_cm-1": 9, "speed_km_per_s": 1.7, "lifetime_ps": 77, "percent_of_heat": 1.9}, {"branch": 3, "at": "q = (1/7, 1/9, 0)", "equivalent_wavevectors": 4, "frequency_cm-1": 33, "speed_km_per_s": 3.9, "lifetime_ps": 6.7, "percent_of_heat": 1.9}, {"branch": 4, "at": "q = (0, 0, 1/3)", "equivalent_wavevectors": 2, "frequency_cm-1": 29, "speed_km_per_s": 3.9, "lifetime_ps": 10, "percent_of_heat": 1.9}, {"branch": 1, "at": "q = (0, 0, 1/3)", "equivalent_wavevectors": 2, "frequency_cm-1": 12, "speed_km_per_s": 1.7, "lifetime_ps": 50, "percent_of_heat": 1.8}, {"branch": 2, "at": "q = (1/7, 1/9, 0)", "equivalent_wavevectors": 4, "frequency_cm-1": 20, "speed_km_per_s": 2.7, "lifetime_ps": 13, "percent_of_heat": 1.8}], "heat_capacity_weighted_anharmonic_linewidth_percent_of_frequency": 3.8, "cubic_forces_at_classical_thermal_displacements_percent_of_harmonic": 17, "four_phonon_percent_of_heat_carrying_phonons_scattering": 26, "tunnelling_percent_of_conductivity": 20}, "structure": {"cell": {"a": 8.332, "b": 5.212, "c": 15.933, "beta": 91.34}, "sites": [["Ba", "4e", 0, 0.034, 0.25], ["Pd", "4a", 0, 0, 0], ["Se", "8f", 0.1371, 0.4904, 0.0913], ["O", "8f", 0.0424, 0.217, 0.6023], ["O", "8f", 0.032, 0.2948, 0.4191], ["O", "8f", 0.1874, 0.4412, 0.1925]], "relaxed_in": "r²SCAN", "starting_structure": "a calculated one from the Materials Project"}, "ground_state": {"method": "r²SCAN", "program": "dft", "energy_above_hull_meV_per_atom": 0, "magnetic_order": "none"}, "notes_on_the_results": {"notes": ["The direction of the lowest principal value lies 28° from a.", "The conductivity would be 33% higher without four-phonon scattering, and unchanged in the relaxation-time approximation.", "Our own correction for the longest sound waves, which phono3py's mesh samples poorly, gives 9% of the conductivity.", "Tunnelling isn't calculated again for the mean values without four-phonon scattering, with one isotope of each element and in grains, but is held at 0.28 W/(m K).", "By the fitted force constants, the lowest optical mode at Γ is 32 cm⁻¹, moving the atoms mostly along a, with 48% of its kinetic energy on Ba, 28% on Se and 24% on O (13% on O3); and the lowest mode of the waves that double the cell, at q = (0, 0, 1/2), is 18 cm⁻¹, moving the atoms mostly along a, with 31% of its kinetic energy on Ba, 31% on Se, 20% on O and 18% on Pd. Under 40 cm⁻¹ the fit can be off by tens of cm⁻¹, and can hide a weak instability.", "A separate calculation of its harmonic spectrum, by frozen waves, found no imaginary mode at its own wavevectors."]}, "run_times": {"this_property": ["Drawing of randomly displaced supercells: 2 s on 4 vCPUs (AMD EPYC).", "r²SCAN single point, 70 runs: from 11 s (60 atoms, 8 k-points) to 51 s (100 atoms, 12 k-points) on 16 vCPUs (AMD EPYC), summing to 26 min.", "r²SCAN single point, 4 runs (60 atoms, 4 k-points): 28 to 31 s each on 4 vCPUs (AMD EPYC), summing to 2.0 min.", "r²SCAN DFPT permittivity and Born charges with their ground state (20 atoms, 48 k-points, further k-points of its own for the field's response): 30 s on 16 vCPUs (AMD EPYC).", "phono3py and FourPhonon, phonon Boltzmann transport with three-phonon scattering and randomly sampled four-phonon processes, after a fit of force constants to given forces (20 atoms, 378 three-phonon q-points): 8.3 min on 16 vCPUs (AMD EPYC).", "Together these used 9.5 vCPU-hours."]}}